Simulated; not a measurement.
{"formula": "YTa3O9", "space_group": "P1", "property": "elastic stiffness", "method": {"name": "r²SCAN, from the stresses under strains of about 1% with the atoms relaxed, at 0 K", "program": "dft", "known_error": "In our tests of r²SCAN on semiconductors and insulators without moments, the bulk modulus was typically 6% from the measured one (167 crystals), and the shear modulus 4%, mostly too high (57)."}, "notes": ["The constants are the independent ones, in Voigt's notation, with x along a and y in the plane of a and b.", "The first three moduli are a polycrystal's, as Hill's means of Reuss's and Voigt's bounds, and they give the sound speeds and the Debye temperature. The hydrostatic bulk modulus is a single crystal's, in the limit of zero pressure. The minimum conductivity is Cahill's estimate of what vibrations alone would carry in the same solid fully disordered, at high temperature, and isn't the crystal's.", "An elastically stable crystal can still have unstable vibrations.", "The values leave out spin–orbit coupling.", "The remaining notes are on the crystal's structure and ground state.", "In a wide-gap oxide of Ti, V, Nb, Ta, Mo or W, the gap in r²SCAN is typically 0 to 15% below the measured edge of absorption, by our tests."], "caution": "The crystal's structure or ground state is in some doubt; see the notes after the results.", "values": {"bulk_modulus_GPa": 166, "shear_modulus_GPa": 77.1, "young_modulus_GPa": 200, "poisson_ratio": 0.3, "elastically_stable": true, "elastic_constants_GPa": {"C11": 229, "C12": 133, "C13": 93.9, "C22": 284, "C23": 85.2, "C33": 376, "C44": 54.0, "C55": 54.7, "C66": 116, "C14": 5.4, "C15": 1.0, "C16": 8.0, "C24": 7.0, "C25": 4.0, "C26": 15.5, "C34": 14.7, "C35": 9.9, "C36": -14.1, "C45": -3.5, "C46": -3.4, "C56": 1.1}, "density_g_per_cm3": 7.3, "hydrostatic_bulk_modulus_GPa": 163, "bulk_modulus_bounds_GPa": [163, 168], "shear_modulus_bounds_GPa": [70.8, 83.4], "universal_anisotropy_index": 0.92, "bulk_over_shear_modulus": 2.15, "young_moduli_along_x_y_z_GPa": [158, 202, 325], "linear_compressibilities_along_x_y_z_per_TPa": [2.68, 1.83, 1.62], "longitudinal_sound_speed_km_per_s": 6.06, "transverse_sound_speed_km_per_s": 3.25, "mean_sound_speed_km_per_s": 3.63, "debye_temperature_K": 453, "minimum_lattice_thermal_conductivity_W_per_m_K": 1.2}, "structure": {"cell": {"a": 5.415, "b": 8.718, "c": 8.772, "alpha": 66.35, "beta": 72.02, "gamma": 72.33}, "sites": [["Y", "1a", 0, 0, 0], ["Y", "1a", 0.3315, 0.3256, 0.0008], ["Ta", "1a", 0.0809, 0.6015, 0.2539], ["Ta", "1a", 0.2448, 0.77, 0.7521], ["Ta", "1a", 0.4, 0.9308, 0.2701], ["Ta", "1a", 0.5833, 0.1103, 0.737], ["Ta", "1a", 0.7252, 0.2799, 0.2524], ["Ta", "1a", 0.8971, 0.452, 0.741], ["O", "1a", 0.011, 0.5223, 0.5004], ["O", "1a", 0.0637, 0.1196, 0.1872], ["O", "1a", 0.1182, 0.5656, 0.7926], ["O", "1a", 0.1219, 0.7132, 0.0014], ["O", "1a", 0.1896, 0.2438, 0.8113], ["O", "1a", 0.2336, 0.8036, 0.2113], ["O", "1a", 0.2676, 0.8567, 0.5075], ["O", "1a", 0.3841, 0.9445, 0.7834], ["O", "1a", 0.4327, 0.4721, 0.2425], ["O", "1a", 0.4975, 0.1366, 0.2618], ["O", "1a", 0.5501, 0.0528, 0.0021], ["O", "1a", 0.5971, 0.6412, 0.7435], ["O", "1a", 0.6628, 0.1905, 0.4962], ["O", "1a", 0.6677, 0.3165, 0.741], ["O", "1a", 0.7405, 0.3536, 0.999], ["O", "1a", 0.7431, 0.7902, 0.2576], ["O", "1a", 0.9167, 0.9646, 0.7592], ["O", "1a", 0.9763, 0.425, 0.2169]], "relaxed_in": "r²SCAN", "starting_structure": "a calculated one from the Alexandria database"}, "ground_state": {"method": "r²SCAN", "program": "dft", "energy_above_hull_meV_per_atom": 46, "magnetic_order": "none"}, "notes_on_the_results": {"notes": ["The remaining notes are on the crystal's structure and ground state.", "Another structure of this formula, one from the Materials Project in space group P2_1/m, lies 45 meV per atom below the crystal."]}, "run_times": {"this_property": ["r²SCAN relaxation in a fixed cell for the elastic constants, 13 runs (26 atoms, 64 k-points): from 25 s (1 step) to 61 s (6 steps) on 16 vCPUs (AMD EPYC), summing to 11 min."]}}